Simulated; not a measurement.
{"formula": "Ba2Cu3RhF12", "space_group": "R-3m", "property": "phonon spectrum", "method": {"name": "harmonic phonons by finite displacements in r²SCAN", "program": "Our DFT code for the forces and phonopy 4.13 for the interpolation, with our own scripts for the force constants and sums", "known_error": "In our tests of r²SCAN, 11 of 136 crystals with a measured structure had an imaginary mode, and in 7 crystals whose lowest mode was at 20i to 73i cm⁻¹, VASP's lay within 9 cm⁻¹ of it."}, "notes": ["The electrons are smeared by 0.15 eV, which weakens any anomaly that comes from the Fermi surface.", "The zone's boundary is listed only where a wave doubles the cell.", "r²SCAN can invent an imaginary mode in a magnetic metal: in our test it gave a stable ferromagnet (hcp Co) a large one, in two programs.", "The k-points can move a metal's low modes far: in our tests a denser mesh raised one by half in one metal, and made a large imaginary one real in another.", "The spectrum is that of this magnetic state, and weak moments that the real metal lacks could hide an instability.", "A negative frequency is an imaginary one.", "Wavevectors q are in the reciprocal axes of the conventional cell.", "The remaining notes are on the crystal's structure and ground state.", "Without a U, r²SCAN can turn an insulating oxide or halide with moments into a metal.", "r²SCAN can give a metal moments that are too large, or that the real one lacks, and can choose the wrong order."], "caution": "Some of these results are doubtful; see the notes after them.", "structure": {"cell": {"a": 5.829, "c": 26.628}, "sites": [["Ba", "6c", 0, 0, 0.3835], ["Cu", "9d", 0.5, 0, 0.5], ["Rh", "3a", 0, 0, 0], ["F", "18h", 0.1578, 0.8422, 0.2044], ["F", "18h", 0.1663, 0.8337, 0.961]], "relaxed_in": "r²SCAN", "starting_structure": "a calculated one from the Alexandria database"}, "values": {"has_imaginary_modes": null, "highest_frequency_cm-1": 570, "optical_frequencies_at_gamma_cm-1": [19, 27, 27, 57, 57, 80, 80, 82, 82, 85, 92, 102, 104, 104, 111, 127, 127, 146, 152, 152, 208, 208, 208, 211, 211, 234, 240, 240, 246, 250, 255, 261, 261, 275, 275, 283, 308, 308, 421, 430, 430, 432, 436, 436, 461, 507, 507, 535, 535, 544, 562], "frequencies_at_zone_boundary_cm-1": {"q = (0, 0, 3/2)": [13, 13, 13, 37, 37, 50, 50, 56, 61, 76, 76, 87, 87, 94, 97, 106, 106, 110, 127, 127, 151, 151, 158, 206, 206, 207, 212, 212, 233, 242, 242, 248, 249, 256, 256, 256, 278, 278, 281, 309, 309, 371, 430, 430, 432, 436, 436, 495, 507, 507, 535, 535, 544, 560], "q = (0, 1/2, 1)": [32, 47, 53, 56, 57, 64, 65, 65, 84, 84, 88, 96, 101, 104, 106, 109, 110, 120, 121, 121, 139, 163, 179, 187, 193, 195, 208, 224, 227, 233, 238, 250, 250, 267, 270, 276, 280, 283, 300, 317, 330, 344, 422, 429, 432, 436, 439, 454, 507, 521, 534, 535, 538, 570], "q = (1/2, 0, 1/2)": [38, 41, 54, 57, 61, 67, 73, 80, 82, 86, 89, 92, 95, 96, 106, 110, 112, 117, 118, 120, 140, 158, 179, 188, 191, 197, 208, 225, 230, 232, 233, 250, 251, 267, 268, 269, 286, 291, 300, 321, 327, 343, 422, 429, 431, 437, 439, 450, 507, 521, 535, 535, 538, 570]}, "dispersion_cm-1": {"(ζ, 0, 0)": {"ζ = 0": [0, 0, 0, 19, 27, 27, 57, 57, 80, 80, 82, 82, 85, 92, 102, 104, 104, 111, 127, 127, 146, 152, 152, 208, 208, 208, 211, 211, 234, 240, 240, 246, 250, 255, 261, 261, 275, 275, 283, 308, 308, 421, 430, 430, 432, 436, 436, 461, 507, 507, 535, 535, 543, 562], "ζ = 1/8*": [-4, 14, 30, 31, 37, 44, 60, 61, 73, 74, 84, 87, 91, 93, 103, 104, 104, 109, 125, 129, 141, 155, 156, 204, 206, 207, 209, 215, 237, 238, 240, 245, 247, 258, 261, 267, 277, 278, 283, 308, 311, 405, 429, 430, 433, 436, 444, 459, 507, 508, 534, 535, 549, 559], "ζ = 3/4*": [29, 35, 41, 42, 55, 60, 61, 69, 76, 83, 86, 88, 90, 94, 102, 106, 106, 112, 122, 128, 139, 156, 166, 196, 199, 202, 210, 221, 232, 238, 241, 244, 247, 264, 268, 275, 275, 277, 294, 306, 317, 364, 426, 429, 431, 436, 444, 467, 507, 512, 534, 535, 550, 559], "ζ = 3/2": [32, 47, 53, 56, 57, 64, 65, 65, 84, 84, 88, 96, 101, 104, 106, 109, 110, 120, 121, 121, 139, 163, 179, 187, 193, 195, 208, 224, 227, 233, 238, 250, 250, 267, 270, 276, 280, 283, 300, 317, 330, 344, 422, 429, 432, 436, 439, 454, 507, 521, 534, 535, 538, 570]}, "(ζ, ζ, 0)": {"ζ = 0": [0, 0, 0, 19, 27, 27, 57, 57, 80, 80, 82, 82, 85, 92, 102, 104, 104, 111, 127, 127, 146, 152, 152, 208, 208, 208, 211, 211, 234, 240, 240, 246, 250, 255, 261, 261, 275, 275, 283, 308, 308, 421, 430, 430, 432, 436, 436, 461, 507, 507, 535, 535, 543, 562], "ζ = 1/24*": [-10, 11, 17, 25, 30, 34, 58, 58, 76, 77, 84, 86, 87, 92, 103, 104, 104, 110, 126, 128, 144, 154, 154, 206, 208, 209, 210, 212, 235, 239, 240, 245, 249, 256, 261, 263, 276, 276, 283, 308, 309, 414, 430, 430, 432, 436, 440, 460, 507, 507, 535, 535, 545, 561], "ζ = 1/3*": [46, 53, 56, 58, 62, 69, 75, 81, 84, 85, 90, 90, 97, 97, 104, 106, 109, 111, 118, 131, 133, 159, 182, 202, 203, 204, 205, 210, 212, 229, 245, 246, 253, 261, 279, 280, 285, 287, 311, 319, 327, 328, 426, 427, 430, 435, 438, 450, 512, 512, 532, 537, 558, 558], "ζ = 1/2": [32, 47, 53, 56, 57, 64, 65, 65, 84, 84, 88, 96, 101, 104, 106, 109, 110, 120, 121, 121, 139, 163, 179, 187, 193, 195, 208, 224, 227, 233, 238, 250, 250, 267, 270, 276, 280, 283, 300, 317, 330, 344, 422, 429, 432, 436, 439, 454, 507, 521, 534, 535, 538, 570]}, "(0, 0, ζ)": {"ζ = 0": [0, 0, 0, 19, 27, 27, 57, 57, 80, 80, 82, 82, 85, 92, 102, 104, 104, 111, 127, 127, 146, 152, 152, 208, 208, 208, 211, 211, 234, 240, 240, 246, 250, 255, 261, 261, 275, 275, 283, 308, 308, 421, 430, 430, 432, 436, 436, 461, 507, 507, 535, 535, 543, 562], "ζ = 3/8*": [-4, -4, 15, 18, 29, 29, 56, 56, 78, 78, 84, 84, 84, 92, 101, 105, 105, 111, 127, 127, 148, 152, 152, 208, 208, 208, 211, 211, 234, 240, 240, 246, 250, 255, 260, 260, 276, 276, 283, 308, 308, 410, 430, 430, 432, 436, 436, 469, 507, 507, 535, 535, 543, 562], "ζ = 3/4*": [4, 4, 16, 30, 34, 34, 54, 54, 77, 77, 80, 86, 86, 93, 99, 105, 105, 110, 127, 127, 152, 152, 152, 207, 207, 207, 212, 212, 233, 241, 241, 247, 250, 256, 258, 258, 276, 276, 282, 308, 308, 392, 430, 430, 432, 436, 436, 482, 507, 507, 535, 535, 543, 561], "ζ = 3/2": [13, 13, 13, 37, 37, 50, 50, 56, 61, 76, 76, 87, 87, 94, 97, 106, 106, 110, 127, 127, 151, 151, 158, 206, 206, 207, 212, 212, 233, 242, 242, 248, 249, 256, 256, 256, 278, 278, 281, 309, 309, 371, 430, 430, 432, 436, 436, 495, 507, 507, 535, 535, 544, 560]}}, "density_of_states": {"bin_width_cm-1": 40, "percent_of_modes": [3, 14, 18, 7, 5, 10, 12, 7, 3, 1, 8, 3, 4, 6, 1], "percent_imaginary": "<0.1"}, "mean_frequency_cm-1": null, "zero_point_energy_meV_per_atom": null, "vibrational_entropy_J_per_K_mol_atoms": null, "isochoric_heat_capacity_J_per_K_mol_atoms": null}, "ground_state": {"method": "r²SCAN", "program": "our DFT code", "energy_above_hull_meV_per_atom": 109, "magnetic_order": "ferromagnetic", "kind_of_order_is_decided_in_this_method": false}, "notes_on_the_results": {"notes": ["The force constants are from frozen waves at 4 distinct wavevectors, on a superlattice that is at least 11 Å across. The softest waves were calculated again with more k-points. One more wave was calculated, where the interpolation was imaginary.", "It isn't settled whether any mode is imaginary. The lowest calculated mode is 5i cm⁻¹ at q = (0, 0, 1/2). That mode's stiffness is within the calculation's noise of zero. It has 45% of its kinetic energy on F, 25% on Ba and 21% on Cu, and moves the atoms mostly perpendicular to c. F moves furthest.", "The sums over the modes don't count as values, since they need every mode to be real, which is in doubt. With every imaginary mode taken as a real one of the same size, the sums over the zone give a mean frequency of 237 cm⁻¹, a zero-point energy of 44.1 meV per atom, and at 298 K an entropy of 30.0 and a heat capacity of 21.7 J/(K·mol of atoms). The lowest gap in the spectrum runs from 495 to 507 cm⁻¹.", "It's calculated as a metal, without LO–TO splitting, so if the real crystal has a gap, the top of each band of modes may be too low.", "The forces are those of its calculated ferromagnetic order at 0 K.", "The dispersion's lines are in the reciprocal axes of the conventional cell, and run from Γ up to the wave that doubles the primitive cell. A point with * is interpolated, which is least sure for the lowest branches, and can make a real mode imaginary. A mode with * that lies below the lowest calculated one may be the interpolation's own error. Here the interpolation may well make the lowest modes too soft.", "The remaining notes are on the crystal's structure and ground state.", "The magnetic order is undecided, since the lowest states are too close to rank with confidence.", "The ground state's Fermi level lies less than 0.1 eV above a gap of about 0.8 eV, with 1 electron between them for every 18 atoms, and about 0.4 eV below a gap of about 1.6 eV, with 2 holes between them for every 18 atoms."]}, "run_times": {"this_property": ["Our DFT code, r²SCAN single point, 106 runs (spin-polarised): from 14 s (18 atoms, 200 k-points) to 31 min (108 atoms, 49 k-points) on 16 vCPUs, summing to 9.3 h.", "phonopy, phonon spectrum and thermal properties from given force constants (18 atoms): 2 s on 4 vCPUs (AMD EPYC).", "phonopy, phonon density of states from given force constants (18 atoms): 1 s on 4 vCPUs (AMD EPYC).", "phonopy, phonon dispersion from given force constants (18 atoms): 1 s on 4 vCPUs (AMD EPYC).", "Together these used 148 vCPU-hours."]}}